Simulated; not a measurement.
{"formula": "Na3NpHf2N6", "space_group": "C2/m", "property": "Bader charges", "method": {"name": "r²SCAN, with Bader's analysis of the density", "program": "our DFT code", "known_error": "In our tests on over 100 crystals, our DFT code's and VASP's mean charges of an element differed by 0.01 e in the median, and by about 0.3 e at most, in perchlorates, where our DFT code's match a calculation with all the electrons."}, "notes": ["A Bader charge is not an oxidation state: in a salt it's usually smaller, and in an alloy it also counts how the atoms share the space.", "Our own script averages the atoms' charges, and gives any maximum of the density on a bond between two like atoms of a non-metal or metalloid to those atoms.", "The values leave out spin–orbit coupling.", "The remaining notes are on the crystal's structure and ground state.", "With spin–orbit coupling a gap in r²SCAN is usually too narrow, so it needn't be nearer the real one than the gap without."], "values": {"mean_charges_e": {"Na": 0.85, "Np": 2.38, "Hf": 2.39, "N": -1.62}, "mean_basin_volumes_Å3": {"Na": 8.4, "Np": 14.0, "Hf": 10.9, "N": 16.1}}, "structure": {"cell": {"a": 5.681, "b": 9.85, "c": 5.951, "beta": 108.57}, "sites": [["Na", "2a", 0, 0, 0], ["Na", "4g", 0, 0.3322, 0], ["Np", "2d", 0, 0.5, 0.5], ["Hf", "4h", 0, 0.1668, 0.5], ["N", "4i", 0.2417, 0, 0.6895], ["N", "8j", 0.2247, 0.3388, 0.6909]], "relaxed_in": "r²SCAN", "starting_structure": "a calculated one from the Alexandria database"}, "ground_state": {"method": "r²SCAN", "program": "our DFT code", "energy_above_hull_meV_per_atom": 29, "magnetic_order": "none"}, "notes_on_the_results": {"notes": ["The remaining notes are on the crystal's structure and ground state.", "At its size, the gap in r²SCAN is typically 20 to 40% too narrow, by our tests, and can be under half the real one."]}, "run_times": {"this_property": ["Our DFT code, r²SCAN single point with Bader charges (12 atoms, 294 k-points): 81 s on 4 vCPUs (Intel Xeon)."]}}